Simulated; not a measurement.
{"film": "amorphous Ga–Zn oxide (Ga:Zn = 2:1)", "defect": "one H in an oxygen vacancy", "method": "Plane-wave PAW DFT in VASP 6.6.1, with the potentials In_d, Ga_d_GW, Zn, O and H, at 450 eV, in a periodic amorphous cell of about 72 metal atoms, made self-consistent at the one k-point (¼, ¼, ¼). Each run begins with a rough one in PBEsol, which in a charged cell gives a BRMIX warning, as it starts from neutral atoms. Every run is a single point at a structure that r²SCAN relaxed in our DFT code, in a cell that a learned potential had quenched. A defect's structure is a minimum from a search about one site. It needn't be the lowest there, nor its charge the stable one. The cell has one defect for about 100 O, and a uniform background cancels any charge. Its O are matched to the perfect film's by the least movement, which also names any vacant site, and a distance from the defect is from the nearest of that site and its H. r²SCAN and LAK are meta-GGAs, and HSE06 is a screened hybrid. A shift is a core electron's binding energy, as XPS sees it, less its element's mean in the perfect cell. An initial-state shift has no hole, and is that of the depth of r²SCAN's 1s level, for the metals too. A shift with the hole comes from the cost in total energy of taking an electron from one atom's O 1s, In 3d, Ga 2p or Zn 2p shell and out of the cell, while the valence electrons relax, without spin, and the atoms and the other core electrons are held. That cost less the 1s level's depth is set against its mean over eight O, or two atoms of that metal, drawn at random from the perfect cell, and the difference is added to the initial-state shift. A defect's cell is aligned with the perfect one on the levels of the half of the atoms that lie furthest from the defect. The atoms described are any hydroxyl's O, the nearest metal to any H on metal and, where electrons are trapped, the nearby metal or pair of metals whose spheres gain most s electrons in r²SCAN. Beside an H, those must also match the metals that hold the electrons in our DFT code. If that leaves no O or no metal, the most changed one is added, which is that within 4 Å whose 1s level the defect moves most, up or down. In, Ga and Zn count as bonded to O within 2.65, 2.35 and 2.5 Å, and to H within 2.45, 2.2 and 2.25, and H to O within 1.3.", "film's_making": "The film is modelled by 8 cubic, periodic and stoichiometric cells of 168 atoms, with no surface and no hydrogen of their own. A learned potential cooled each from a melt, at 10 K/ps from 1,900 to 700 K, at no pressure. r²SCAN relaxed the cells to zero pressure, though a cube keeps a shear stress of about 1 GPa, and aged them: it put a vacancy (neutral, and +2) or a proton at each O, or a hydride beside each metal atom, relaxed, undid that and relaxed again, and kept any form that was over 0.04 eV lower with no O–O or metal–metal bond. A wider search can still find lower ones. A sputtered or ALD film isn't made so, and its structure may differ.", "known_errors": "An initial-state shift can have the wrong sign beside a defect: in our first 450 or so defects, r²SCAN's hole added 0.4 to 1.0 eV at a hydroxyl, and took 0.3 to 1.0 eV from a metal with trapped electrons, 0.2 ± 0.1 from a hydride's metal and 0.1 ± 0.2 from an O beside a vacancy. Beside a charged defect that was alone, with no free carriers, the shifts would be roughly 0.2 eV higher for each positive charge and lower for each negative one, which can be 100% of them, and that isn't added. The few drawn atoms leave the zero of the shifts with a hole unsure by about 0.04 eV, or 8% of a shift of 0.5 eV. In five defects' cells, a cutoff of 600 eV or four k-points moved r²SCAN's shifts by at most 0.01 eV, or 2% of their mean size. Between gases, such shifts were within about 5% of those of PySCF with all electrons, though each metal had only two or three gases. No larger cell was tried, and no second code has repeated a film.", "lab_check": "Against hydroxyls' measured O 1s shifts in eight crystalline hydroxides and oxyhydroxides, r²SCAN's were 14% (0.16 eV) off on average, mostly too small, which passes our bar of 25%. LAK's and HSE06's were 12% off. In amorphous InGaZnO₄, ZnGa₂O₄ and ZnAl₂O₄, seven separations of O 1s from a metal's line, less the same in that metal's own oxide, were 92% (0.23 eV) off in r²SCAN, which misses that bar, though the sources themselves scatter by 0.1 to 0.3 eV. The shifts of metal–metal bonds in GaSe and InSe had the right sign and were 33% too small, but are too few for a test. No shift at a vacancy or a hydride was checked.", "series": "XPS shifts: single H atoms in oxygen vacancies in amorphous Ga–Zn oxide (Ga:Zn = 2:1)", "cell": {"name": "cell 2, site 126", "atoms_with_no_defect": "Ga48 Zn24 O96", "side_Å": 12.77, "film's_density_g/cm³": 5.08}, "charge": "+1", "hydrogen_is": "H on metal", "metals_about_the_vacant_site_in_the_perfect_film": "Ga2Zn2", "atoms_within_4_Å_of_the_defect_or_described_below,_by_their_numbers_in_this_cell,_xyz_in_Å": "the vacant site: 0.35 0.07 0.33; H 167: 0.00 0.00 0.00; Ga 8: -0.35 -1.51 -0.19; Zn 54: 1.73 -0.14 1.89; O 127: 2.65 -0.05 0.24; Ga 24: -0.63 2.10 1.03; Zn 63: 2.12 0.42 -1.50; O 136: 0.76 1.85 2.25; O 144: -1.68 -1.82 1.13; O 83: -0.16 2.70 -0.58; O 122: -2.23 1.18 1.38; O 131: 0.92 -2.75 0.31; O 101: 0.68 0.59 -2.74; O 119: -1.14 -2.08 -1.74; O 121: 0.86 -1.48 2.96; Zn 48: -0.76 -0.53 -3.06; Ga 20: -2.55 -0.50 2.05; Ga 43: 0.80 -3.10 2.08; Ga 0: 2.52 2.59 2.11; O 106: 3.28 0.94 2.60; Zn 71: 1.62 3.64 -0.87; O 82: 2.61 2.34 -2.04", "atoms": [{"line": "O 1s of atom 136", "is": "the most changed O within 4 Å", "neighbours_(and_how_many_O_each_metal_has)": "Ga at 1.87 Å (4 O), Ga at 1.91 Å (4 O), Zn at 2.03 Å (4 O), Zn at 2.24 Å (4 O)", "from_the_defect_Å": 2.66, "in_the_perfect_film": "Ga at 1.84 Å (4 O), Ga at 1.88 Å (4 O), Zn at 1.95 Å (4 O)", "moved_from_there_Å": 0.16, "initial-state_shift_in_r²SCAN_eV": 0.9, "of_which_the_change_from_the_perfect_film_eV": 0.74, "shift_with_the_hole_eV": {"r²SCAN": 0.74, "LAK": 0.75, "HSE06": 0.79}}, {"line": "Ga 2p of atom 8", "is": "the nearest metal to an H on metal", "neighbours": "O at 1.83, 1.85 and 1.89 Å; H at 1.57 Å; nearest metal Ga at 3.00 Å", "from_the_defect_Å": 1.57, "in_the_perfect_film": "O at 1.82, 1.83, 1.85 and 1.87 Å; nearest metal Ga at 3.00 Å", "moved_from_there_Å": 0.07, "initial-state_shift_in_r²SCAN_eV": 0.11, "of_which_the_change_from_the_perfect_film_eV": 0.09, "shift_with_the_hole_eV": {"r²SCAN": -0.09, "LAK": -0.1, "HSE06": -0.11}}], "other_atoms_within_4_Å": {"columns": "the atom (and its neighbours), its distance from the defect in Å, its initial-state shift in r²SCAN, and the change in that from the perfect film, in eV", "rows": ["Zn 54 (4 O) 2.09 0.53 0.16", "O 127 (Zn3, was GaZn3) 2.31 -0.98 -0.36", "Ga 24 (4 O) 2.37 0.33 0.51", "Zn 63 (4 O, was 5 O) 2.58 -0.56 -0.13", "O 144 (Ga3) 2.72 0.44 0.00", "O 83 (Ga2Zn) 2.76 -0.25 0.33", "O 122 (Ga3) 2.88 0.65 0.23", "O 131 (Ga2Zn) 2.88 0.00 -0.08", "O 101 (Zn3) 2.89 -1.17 0.06", "O 119 (Ga3Zn) 2.94 0.00 -0.07", "O 121 (Ga2Zn) 3.09 0.70 0.22", "Zn 48 (4 O) 3.20 -0.36 0.07", "Ga 20 (4 O) 3.32 0.33 0.08", "Ga 43 (4 O) 3.65 0.16 0.03", "Ga 0 (4 O) 3.78 0.12 0.17", "O 106 (Ga2Zn2) 3.81 -0.07 -0.24", "Zn 71 (4 O) 3.98 -0.23 0.01", "O 82 (GaZn3) 3.99 -0.35 -0.07"]}, "initial-state_shifts_in_r²SCAN_of_the_cell's_95_O": {"mean_change_from_the_perfect_film_of_the_11_within_4_Å_eV": 0.07, "greatest_eV": {"here": 0.91, "at_the_same_sites_in_the_perfect_film": 0.93}, "number_over_+0.8_eV": {"here": 4, "at_the_same_sites_in_the_perfect_film": 3}}, "rough_addition_to_the_shifts_beside_the_defect_if_it_were_alone,_with_no_background_or_free_carriers,_as_a_point_charge_in_the_film's_calculated_static_permittivity_eV": 0.25, "mean_seconds_for_one_hole_on_16_vCPUs,_with_the_last_two_starting_from_r²SCAN's_orbitals": {"the start in PBEsol": 322, "r²SCAN": 346, "LAK": 423, "HSE06": 3308}, "run_times": ["r²SCAN ground state, with core levels and field gradients, in VASP, 2 runs (168 atoms): 451 to 554 s each on 16 vCPUs (AMD EPYC, Intel Xeon).", "single points with a core hole in r²SCAN, then LAK, then HSE06, in VASP, 2 runs (168 atoms): 3,944 to 4,855 s each on 16 vCPUs (AMD EPYC).", "LAK ground state, with core levels and field gradients, in VASP (168 atoms): 561 s on 16 vCPUs (AMD EPYC).", "HSE06 ground state, with core levels and field gradients, in VASP (168 atoms): 2,735 s on 16 vCPUs (Intel Xeon)."]}